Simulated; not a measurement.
{"formula": "AcAgF4", "space_group": "P4/mmm", "property": "electric field gradients and quadrupole couplings", "method": {"name": "r²SCAN", "program": "dft", "known_error": "In our tests on 74 crystals, 83 quadrupole couplings of various elements lay typically 10% from the measured ones, and within 25% four times in five, though small ones can be far off."}, "notes": ["The gradients are for atoms at rest. Vzz is the tensor's principal value of largest size.", "We haven't compared a gradient at Ac with measurement, so the known error doesn't cover it.", "The values leave out spin–orbit coupling.", "The remaining notes are on the crystal's structure and ground state.", "r²SCAN puts Cu's and Ag's filled d levels too high, so such a compound's gap is typically 1 to 2 eV too narrow, and can close.", "With spin–orbit coupling a gap in r²SCAN is usually too narrow, so it needn't be nearer the real one than the gap without."], "structure": {"cell": {"a": 4.206, "c": 5.75}, "sites": [["Ag", "1a", 0, 0, 0], ["Ac", "1d", 0.5, 0.5, 0.5], ["F", "4i", 0, 0.5, 0.2614]], "relaxed_in": "r²SCAN", "starting_structure": "a calculated one from the Alexandria database"}, "values": {"sites": {"Ag": {"Vzz_1e21_V_per_m2": 0.5, "asymmetry": 0.0}, "Ac": {"Vzz_1e21_V_per_m2": 12.0, "asymmetry": 0.0, "Vzz_axis": "along c"}, "F": {"Vzz_1e21_V_per_m2": 0.65, "asymmetry": 0.55}}}, "ground_state": {"method": "r²SCAN", "program": "dft", "energy_above_hull_meV_per_atom": 84, "magnetic_order": "none"}, "notes_on_the_results": {"notes": ["The remaining notes are on the crystal's structure and ground state.", "The crystal's relaxation began in space group C2/m with 6 atoms in the primitive cell, and ended within 0.03 Å of the higher symmetry of space group P4/mmm."]}, "run_times": {"this_property": ["r²SCAN single point with electric field gradients (6 atoms, 405 k-points): 25 s on 4 vCPUs (Intel Xeon)."]}}